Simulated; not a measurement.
{"formula": "AlNbO4", "space_group": "C2/m", "property": "Seebeck coefficient against doping and temperature", "of": {"carriers": "holes"}, "method": {"name": "Boltzmann equation at a constant relaxation time, on r²SCAN's bands with spin–orbit coupling", "program": "The DFT code and BoltzTraP2 26.3.1", "known_error": "In our only tests with gaps over 1 eV in r²SCAN, on three oxides and TiCoSb, whose gaps reach 2.2 eV, it fell short of all 14 measured coefficients, typically by a third."}, "notes": ["BoltzTraP2 interpolated the bands from 155 k-points that symmetry leaves distinct, and misses further points near the edges by about 1 meV.", "Each mass is that of one parabolic band with as many holes and the same conductivity or Seebeck coefficient.", "The values without an axis are for grains of all orientations side by side. In so low a symmetry the axes are the conductivity's principal ones, which are found anew at each doping and temperature.", "While one sign of carrier conducts, the coefficient depends on how the relaxation time changes with energy, and not on its length. The second set of values has scattering in proportion to the density of states, which in doped crystals missed measurements by more, nearly always falling short, and sometimes had the wrong sign.", "Doping only moves the Fermi level in the static crystal's bands, which is crude at 10²¹ per cm³. Phonon drag and polarons are left out, and whether the crystal can be so doped or so heated isn't calculated.", "The remaining notes are on the crystal's structure and ground state.", "A crystal with this formula and space group has been made, but this one began from another, predicted structure, and needn't have the same arrangement of atoms.", "In a wide-gap oxide of Ti, V, Nb, Ta, Mo or W, the gap in r²SCAN is typically 0 to 15% below the measured edge of absorption, by our tests."], "caution": "Some of these results are doubtful; see the notes after them.", "values": {"net_doping_per_cm3": [1e+18, 1e+19, 1e+20, 1e+21], "seebeck_coefficient_microvolt_per_K": {"300 K": [775, 577, 380, 193], "600 K": [853, 654, 456, 260], "900 K": [886, 688, 489, 291]}, "seebeck_coefficient_with_scattering_by_density_of_states_microvolt_per_K": {"300 K": [700, 502, 306, 126], "600 K": [833, 635, 438, 251], "900 K": [908, 710, 512, 320]}, "seebeck_coefficient_by_axis_microvolt_per_K": {"best conducting": {"300 K": [773, 575, 378, 189], "600 K": [855, 656, 458, 264], "900 K": [895, 696, 498, 301]}, "second": {"300 K": [766, 568, 372, 190], "600 K": [860, 662, 464, 269], "900 K": [895, 697, 498, 301]}, "third": {"300 K": [789, 590, 393, 199], "600 K": [840, 642, 443, 242], "900 K": [860, 662, 463, 263]}}, "conductivity_over_relaxation_time_1e18_per_ohm_m_s": {"300 K": [0.0039, 0.039, 0.38, 3.4], "600 K": [0.0024, 0.024, 0.24, 2.3], "900 K": [0.0019, 0.019, 0.19, 1.9]}, "conductivity_over_relaxation_time_by_axis_1e18_per_ohm_m_s": {"best conducting": {"300 K": [0.0043, 0.043, 0.42, 3.7], "600 K": [0.0026, 0.026, 0.26, 2.5], "900 K": [0.0022, 0.022, 0.22, 2.1]}, "second": {"300 K": [0.0041, 0.041, 0.4, 3.4], "600 K": [0.0026, 0.026, 0.26, 2.5], "900 K": [0.0022, 0.022, 0.22, 2.1]}, "third": {"300 K": [0.0032, 0.032, 0.32, 2.9], "600 K": [0.002, 0.02, 0.2, 1.9], "900 K": [0.0015, 0.015, 0.15, 1.4]}}, "fermi_level_below_the_valence_band_top_eV": {"300 K": [-0.17, -0.11, -0.05, 0.01], "600 K": [-0.41, -0.29, -0.17, -0.05], "900 K": [-0.66, -0.48, -0.3, -0.12]}, "conductivity_mass_in_electron_masses": {"300 K": [7.3, 7.3, 7.4, 8.4], "600 K": [12, 12, 12, 12], "900 K": [14, 14, 15, 15]}, "seebeck_mass_in_electron_masses": {"300 K": [8.9, 8.9, 8.9, 9.0], "600 K": [8.1, 8.1, 8.1, 7.9], "900 K": [7.0, 7.0, 7.0, 6.8]}, "highest_power_factor_over_relaxation_time_1e10_W_per_m_K2_s": {"300 K": 12, "600 K": 15, "900 K": 16}, "doping_at_that_power_factor_per_cm3": {"300 K": 1e+21, "600 K": 1e+21, "900 K": 1e+21}, "seebeck_coefficient_at_that_power_factor_microvolt_per_K": {"300 K": 193, "600 K": 260, "900 K": 291}, "gap_of_these_bands_eV": 3.55}, "structure": {"cell": {"a": 11.828, "b": 3.769, "c": 6.611, "beta": 105.91}, "sites": [["Al", "4i", 0.0994, 0, 0.1814], ["Nb", "4i", 0.1905, 0, 0.7521], ["O", "4i", 0.0624, 0, 0.8778], ["O", "4i", 0.1291, 0, 0.4748], ["O", "4i", 0.2659, 0, 0.1721], ["O", "4i", 0.3651, 0, 0.8056]], "relaxed_in": "r²SCAN", "starting_structure": "a calculated one from the Materials Project"}, "ground_state": {"method": "r²SCAN", "program": "dft", "energy_above_hull_meV_per_atom": 51, "magnetic_order": "none"}, "notes_on_the_results": {"notes": ["The holes are so heavy that they may hop rather than move in bands, which the calculation assumes.", "The bands have a gap of 3.55 eV, against a gap of 3.55 eV without spin–orbit coupling.", "Within 0.3 eV of their top, the valence bands have maxima at a point near k = (1, 0.17, −0.5) (2 valleys) and at the zone-boundary point k = (0.5, 0.5, −0.5) (2 valleys, 0.09 eV lower). Here k is in the reciprocal axes of the conventional cell. Valleys with a barrier of under 15 meV between them count as one.", "The highest power factor is sought among the dopings of 10¹⁷ to 10²¹ per cm³ that give the coefficient the carriers' own sign, and leave the Fermi level within 0.5 eV of the gap. At 300, 600 and 900 K it is still rising at one of those limits.", "The remaining notes are on the crystal's structure and ground state.", "The crystal lies 51 meV per atom above another structure of this formula, one from the Materials Project in space group C2/m too but with its atoms arranged differently."]}, "run_times": {"this_property": ["r²SCAN+SOC single point with band energies, 2 runs (12 atoms, 72 k-points): 12 s (bands at 109 k-points) and 13 s (bands at 86 k-points) on 16 vCPUs (AMD EPYC).", "BoltzTraP2, band interpolation and Boltzmann transport (12 atoms, 9 bands, 155 irreducible k-points): 7 s on 4 vCPUs (AMD EPYC).", "BoltzTraP2, band interpolation and search for valleys (12 atoms, 9 bands, 155 irreducible k-points): 3 s on 4 vCPUs (AMD EPYC).", "Together these used 7.3 vCPU-minutes."]}}